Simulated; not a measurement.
{"formula": "BaCeN2", "space_group": "P6_3/mmc", "property": "orbital make-up of the electronic states", "method": {"name": "r²SCAN, with Löwdin's projections of the states", "program": "our DFT code", "known_error": "In our tests on 61 crystals, our DFT code and VASP agreed within 0.05 eV on a centre and 1 point on a share nine times in ten, but another choice of orbitals often changes a share by 10 to 60% of itself, and typically moves a centre by 0.1 eV, or by 0.3 for an early metal's d and 0.7 for a metal's p."}, "notes": ["Our DFT code projects the states on free atoms' orbitals, made orthogonal by Löwdin's method, and our own script averages over energy, so counts and shares are approximate.", "A shell's centre is the mean energy of the middle 80% of its filled states, over all its element's atoms, and its marks are the means around their 10% and 90% points. Its count includes its share of the bonds, so a formally empty shell has one too.", "What a shell has below the lowest energy that is counted, as in the 2s bands of N, O and F, is left out, so its count can be short.", "Energies are from the valence-band top, and states are counted down to −12 eV, or −17 for Ba 5p. A shell may have gaps between its marks, so its centre is a mean and needn't be a level. Weight in a distant band can pull a mark far out, and the centre too.", "The shares of the highest filled and the lowest empty state are means over any states that are degenerate with them. Those within 0.3 eV can differ, since a flatter band nearby can outweigh that state.", "The rest of the states lies in shells that aren't named, such as most elements' outer s, or in no orbital, as between the atoms. Most metals' empty p shells aren't projected on, so their neighbours' counts and shares take in part of that weight.", "The empty d shell of Ba is projected on for the shares, and not for the counts.", "The d shells of Ba and Ce are wide enough to take in part of the neighbours' states, so their weight in the filled states can be too high.", "These states are calculated without spin–orbit coupling, which would split Ba 5p and Ce 4f."], "caution": "The crystal's structure or ground state is in some doubt; see the notes after the results.", "values": {"filled_shells": {"Ba 5p": {"electrons_per_atom": 5.9, "centre_eV": -12.57, "lower_mark_eV": -13.8, "upper_mark_eV": -11.1}, "Ce 5d": {"electrons_per_atom": 1.8, "centre_eV": -2.04, "lower_mark_eV": -8.0, "upper_mark_eV": -0.9}, "Ce 4f": {"electrons_per_atom": 0.9, "centre_eV": -0.85, "lower_mark_eV": -1.8, "upper_mark_eV": -0.4}, "N 2p": {"electrons_per_atom": 4.1, "centre_eV": -1.32, "lower_mark_eV": -2.3, "upper_mark_eV": -0.5}}, "shares_within_0.3_eV_of_the_valence_band_top_percent": {"N 2p": 72, "Ce 4f": 16, "Ba 5d": 2, "Ce 5d": 2, "the rest": 7}, "shares_within_0.3_eV_of_the_conduction_band_bottom_percent": {"Ce 4f": 59, "Ba 5d": 24, "Ce 5d": 12, "N 2p": 1, "the rest": 4}, "shares_of_the_highest_filled_state_percent": {"N 2p": 74, "Ce 4f": 20, "the rest": 6}, "shares_of_the_lowest_empty_state_percent": {"Ba 5d": 55, "Ce 5d": 37, "N 2p": 2, "the rest": 7}}, "structure": {"cell": {"a": 3.669, "c": 12.651}, "sites": [["Ba", "2c", "1/3", "2/3", 0.25], ["Ce", "2a", 0, 0, 0], ["N", "4f", "1/3", "2/3", 0.5967]], "relaxed_in": "r²SCAN", "starting_structure": "a calculated one from the Materials Project"}, "ground_state": {"method": "r²SCAN", "program": "our DFT code", "energy_above_hull_meV_per_atom": 0, "magnetic_order": "none"}, "notes_on_the_results": {"notes": ["The highest energy at which Ba 5p holds most of the states is −11.90 eV, with no empty range between that and the next filled states.", "The remaining notes are on the crystal's structure and ground state.", "Learned potentials relaxed some other structures of this formula and put them higher, and DFT didn't calculate them, so one may still be lower.", "At its size, the gap in r²SCAN is typically 20 to 40% too narrow, by our tests, and can be under half the real one."]}, "run_times": {"this_property": ["Our DFT code, r²SCAN single point with density of states, 2 runs (8 atoms, 243 k-points, 1,445-point k-mesh for the density of states): 7 to 12 s each on 16 vCPUs (AMD EPYC).", "Of these, the runs added for the analysis of the shells (methods run: r²SCAN) used 1.9 vCPU-minutes.", "Of these, the runs added for the analysis of the band edges (methods run: r²SCAN) used 3.2 vCPU-minutes.", "A calculation may also rest on runs that weren't added for it."]}}